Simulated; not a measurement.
{"formula": "KErSnI6", "space_group": "P312", "property": "band gap", "method": {"name": "HSE06, without phonons or spin–orbit coupling, but for the values that name the coupling", "program": "our DFT code", "known_error": "In our tests on six semiconductors with 4f electrons in the core, HSE06's gap was narrower than the measured one, mostly an edge of absorption, by 0.35 eV on average and by up to 0.6."}, "notes": ["HSE06's band edges were sought on its k-mesh, at points where the ground state's bands lie at or near their edges, and where its own levels pointed to a narrower gap. So a place that symmetry doesn't fix is usually taken from those bands, and is only rough.", "Real 4f levels can lie within the gap, and absorb light below it.", "Coordinates of k are in the reciprocal axes of the conventional cell.", "The remaining notes are on the crystal's structure and ground state.", "Er is calculated as trivalent, with its 4f electrons held in the core, so their moment and levels are left out. Its PAW file is pslibrary's, regenerated with an added f projector that was set by agreement with VASP.", "The ground state's values with spin–orbit coupling are our DFT code's without it, plus the changes that VASP finds in r²SCAN, since our DFT code can't add it with our PAW files that hold 4f electrons in the core."], "caution": "The crystal's structure or ground state is in some doubt; see the notes after the results.", "structure": {"cell": {"a": 7.91, "c": 7.309}, "sites": [["K", "1a", 0, 0, 0], ["Er", "1d", "1/3", "2/3", 0.5], ["Sn", "1f", "2/3", "1/3", 0.5], ["I", "6l", 0.0155, 0.3712, 0.2598]], "relaxed_in": "r²SCAN+rVV10", "starting_structure": "a calculated one from the Alexandria database"}, "values": {"band_gap_eV": 3.63, "gap_type": "direct", "valence_top_at": "near k = (0.67, −0.33, 0.22)", "conduction_bottom_at": "near k = (0.67, −0.33, 0.22)", "least_direct_gap_eV": 3.63, "band_gap_with_spin_orbit_eV": 3.35, "least_direct_gap_with_spin_orbit_eV": 3.35}, "ground_state": {"method": "r²SCAN+rVV10", "program": "our DFT code", "energy_above_hull_meV_per_atom": 19, "band_gap_eV": 3.19, "band_gap_with_spin_orbit_eV": 2.91, "magnetic_order_without_4f_moments": "none"}, "notes_on_the_results": {"notes": ["The gap with spin–orbit coupling is HSE06's, less the 0.28 eV that the coupling takes from the gap in VASP's r²SCAN on this structure. That is only an estimate, and may be too wide, since VASP's band edges weren't searched for. The least direct gap with it is estimated in the same way. The coupling can't be added in our DFT code, since our PAW files with 4f electrons in the core are only scalar-relativistic.", "The remaining notes are on the crystal's structure and ground state.", "The ground state's band edges weren't searched for again with spin–orbit coupling, so its gap with that may be too wide."]}, "run_times": {"this_property": ["Our DFT code, HSE06 single point with band energies (9 atoms, 3×3×3 k-mesh, bands at 5 k-points): 2.5 min on 16 vCPUs (Intel Xeon)."]}}